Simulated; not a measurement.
{"fragment": "SiH3N(CH3)2", "formula": "SiC2H9N", "covered_by": "F*, 24 in the cell, or 15.7 a nm²", "face": "TaSi₂(10-12)", "about": "Part of a network of reactions for the thermal atomic layer deposition of TaSi2 on itself. The slab was cut from the crystal at rev-vdW-DF2's lattice (a = 4.800, c = 6.586 Å), and is 7.6 Å thick, with its lowest 52% of atoms held and Si outermost. In rev-vdW-DF2 it had the lowest surface energy of 24 endings of 6 low-index faces that aren't polar, each in its smallest cell, at chemical potentials midway between those of the film's equilibria with its two neighbouring solids. In rev-vdW-DF2's tests of this slab with Cl, CO and an adatom, a finer k-mesh than the energies' moved an energy of adsorption by up to 0.009 eV (0.6%), a wider cell (where the site was the same) by 0.01 eV (0.7%), and more held layers by 0.06 eV (3.8%), where the percentages are of those energies' mean size.", "method": "Plane-wave PAW DFT in our DFT code. rev-vdW-DF2 made the structures and vibrations, from starts that learned potentials proposed, and r²SCAN+rVV10, optB88-vdW and RPBE are single points on those structures. optB88-vdW is close kin to rev-vdW-DF2, so their agreement shows little. RPBE has no dispersion, so it binds large fragments too weakly, to the slab and to each other. A star marks what is adsorbed. Energies are electronic, with no zero-point energy unless they say so. PET-MAD ran with D3 dispersion. The slab is Ta27Si60, with its lowest 45 atoms held, in a cell of 1.53 nm² by 27.5 Å, with a dipole correction. Its k-mesh is 2×2 shifted for structures and 3×3 shifted for energies, which are extrapolated from a Gaussian smearing of 0.2 eV. Each energy had a search for lower electronic states. rev-vdW-DF2's also tested for a magnet, and the other methods have spin only where it found one. In a bond or a structure the slab's atoms are marked (s) and the layer's (l), and z is from the slab's highest atom under the layer alone. Atoms count as bonded within 1.22 times the sum of their covalent radii plus 0.1 Å, and hollows of different stacking aren't told apart. Wavenumbers are with the slab held still, so by the reduced mass the stretch of a bond to one of its atoms is too low, by up to about half where that atom is much the lighter. The layer is held still too, so the stretch of a heavy atom's bond to one of its light atoms can be several times too low. The layer's copies are spectators, and whatever the equation names is added to them. Every structure has that same count, which stay whole on the slab but are arranged anew, and its energy is taken against the layer alone, as its own search arranged it, which needn't be the lowest way. What is added can squeeze the spectators into the rest of a small cell, which can cost more than on a wide face at this coverage. Only a metal atom that is added, bare or in a complex, may bond to spectators, and not if one of its ligands is their like. Any other bond to one counts as another species, and so as another step. Whether such a layer would form, or last at a process's temperature, isn't tested here.", "the_layer_alone_in_rev-vdW-DF2": {"copies_by_their_bonds": {"F to 1 Si": 12, "F to 1 Si and 1 Ta": 11, "F to 2 Si": 1}, "it_rebuilds_the_face": "It moves atoms of the slab by up to about 1.8 Å."}, "known_errors": ["Against 9 binding energies of H, O and small molecules on Ru, Rh and Ir, derived from measurements, the mean absolute error was 0.33 eV (29% of the mean size) in rev-vdW-DF2, 0.49 (43%) in r²SCAN+rVV10, 0.33 (29%) in optB88-vdW and 0.29 (25%) in RPBE. In rev-vdW-DF2, all of them were too strong. RPBE's error is mostly that of NH₃ and two alkanes, which it binds too weakly or not at all. In rev-vdW-DF2, 7 differences between them of over 0.2 eV (0.61 on average) were 25% off, and 100% had the right sign. So rev-vdW-DF2 missed our pass mark (0.2 eV and 25%, with differences under 50% off and 85% right in sign). Trends between faces are barely tested. No measured case had a halogen, a precursor or a large ligand, or was on Mo or a compound.", "That check is of clean faces. Among spectators only two values were checked, water's binding among O on Ru and CO's barrier to burning among O on Rh (with 0.44 of a layer, against the measured 0.5), and the mean absolute error was 0.18 eV (20% of the mean size) in rev-vdW-DF2, 0.33 (37%) in r²SCAN+rVV10, 0.18 (21%) in optB88-vdW and 0.27 (30%) in RPBE. These are too few for a pass.", "A lower arrangement may exist. A fragment that is no step's reactant has seldom had such a start.", "Of 161 random states and tops on covered faces, a search twice as long from another seed found one lower by over 0.1 eV for 29 (18%), by 1.12 eV at most, and only a higher one for 25. It found one for 1 of the 2 that had none.", "In 14 random cases with no spin in the narrower cells, VASP's r²SCAN+rVV10 gave the saddles' heights over their two ends within 0.008 eV of this program's on average (1.0% of their mean size), and 0.04 eV at worst."], "search": "The learned potential PET-MAD relaxed 112 starts, and then 240 changes to the lowest. The starts brought the free molecule down onto the layer or into a hole in it, or took its poses from the clean face, so a lower form may lie behind a barrier. Some were set aside, as it broke up (24 starts); one of the slab's atoms left its site (14 starts); a spectator rose out of contact with the slab (2 starts). Another learned potential relaxed the lowest again. DFT relaxed 6 of the proposed structures.", "reaction": "SiH3N(CH3)2(g) → SiH3N(CH3)2*", "its_energy_eV": {"covered": {"r²SCAN+rVV10": -0.76, "optB88-vdW": -0.98, "RPBE": -0.2, "signs": "agree"}, "clean": {"rev-vdW-DF2": -1.66, "r²SCAN+rVV10": -1.82, "optB88-vdW": -1.48, "RPBE": -0.51}}, "rise_from_the_clean_face_eV": {"rev-vdW-DF2": 0.88, "r²SCAN+rVV10": 1.07, "optB88-vdW": 0.5, "RPBE": 0.31, "range": "0.76 eV, 110% of their mean size (0.57 eV without RPBE)", "signs": "agree"}, "in_rev-vdW-DF2": {"bonded": "H to 1 Si", "bonded_on_the_clean_face": "N to 1 Si; Si to 1 Si and 2 Ta; H to 1 Ta (×2)", "bonds_to_the_slab_Å": {"H11–Si(s)": [1.72]}, "own_bonds_Å": {"C1–N5": 1.46, "N5–C6": 1.46, "N5–Si10": 1.69, "Si10–H11": 1.62, "Si10–H12": 1.48, "Si10–H13": 1.48}, "bader_charge_e": 0.16, "bader_charges_e": {"C1": 0.34, "N5": -1.47, "C6": 0.35, "Si10": 2.72}, "work_function_eV": {"the_layer_alone": 6.37, "with_it": 5.19}, "wavenumbers_cm-1": "28 33 53 86 122 155 212 231 276 305 362 451 674 686 730 827 907 984 1003 1050 1080 1130 1158 1288 1401 1424 1427 1435 1449 1473 1710 2197 2229 2918 2921 2965 2972 3018 3041", "to_the_nearest_spectators_Å": ["H11–F(l) 2.45", "H9–F(l) 2.87", "H8–F(l) 3.07"], "structure_Å": "C1 0.00 0.00 3.87; H2 -0.15 -1.08 4.02; H3 0.86 0.13 3.19; H4 0.24 0.46 4.84; N5 -1.20 0.61 3.31; C6 -1.08 2.06 3.10; H7 -0.87 2.55 4.06; H8 -0.26 2.29 2.40; H9 -2.01 2.47 2.68; Si10 -2.41 -0.33 2.60; H11 -2.03 -0.86 1.12; H12 -2.58 -1.62 3.31; H13 -3.64 0.44 2.30; Si(s) -1.61 -2.08 -0.01; F(l) -0.22 -2.45 0.67; F(l) -2.12 4.58 0.73; F(l) 0.78 3.70 -0.13"}, "notes": ["SiH3N(CH3)2* is bound differently on the clean face (N to 1 Si; Si to 1 Si and 2 Ta; H to 1 Ta (×2)), so the two faces' values are of unlike states."], "doubts": ["Some of these results are doubtful; see the notes after them."], "notes_on_the_results": {"doubts": ["SiH3N(CH3)2*, with the layer, moves an atom of the slab by about 1.88 Å, so it doesn't simply lie on the face as that was cut.", "On PET-MAD 36 of 112 starts of SiH3N(CH3)2* broke up, so it may split where it reaches the slab, as most of those starts put it in a ready hole in the layer. Its state is only the lowest that stayed whole.", "In rev-vdW-DF2 1 of 3 starts of SiH3N(CH3)2* on the clean face didn't stay as they were. The lowest of those became SiH2N(CH3)2* + H*, 0.13 eV above the given state, which may be short-lived."]}, "run_times": ["a search for a fragment's layers with the learned potential PET-MAD (123 atoms): 4,101 s on 16 vCPUs (AMD EPYC).", "anneals by molecular dynamics, and relaxations with a learned potential, and not DFT (111 atoms): 147 s on one shared H100.", "relaxations with a learned potential, and not DFT, 2 runs (111 to 124 atoms): 2 s each on one shared H100.", "rev-vdW-DF2 relaxation of a slab in our DFT code, 11 runs (111 to 124 atoms): 88 to 981 s each on 16 vCPUs (AMD EPYC, Intel Xeon).", "rev-vdW-DF2 single point on a slab in our DFT code, with a search for lower electronic states, 6 runs (111 to 124 atoms): 43 to 805 s each on 16 vCPUs (AMD EPYC, Intel Xeon).", "a search for a fragment's poses with the learned potential PET-MAD (100 atoms): 940 s on 16 vCPUs (AMD EPYC).", "a search for a fragment's poses among spectators with the learned potential PET-MAD (124 atoms): 1,920 s on 16 vCPUs (AMD EPYC).", "r²SCAN+rVV10 single point on a slab in our DFT code, with a search for lower electronic states, 3 runs (111 to 124 atoms): 252 to 655 s each on 16 vCPUs (AMD EPYC, Intel Xeon).", "optB88-vdW single point on a slab in our DFT code, with a search for lower electronic states, 3 runs (111 to 124 atoms): 72 to 123 s each on 16 vCPUs (AMD EPYC).", "RPBE single point on a slab in our DFT code, with a search for lower electronic states, 3 runs (111 to 124 atoms): 60 to 80 s each on 16 vCPUs (AMD EPYC).", "rev-vdW-DF2 force constants of an adsorbate by finite differences in our DFT code, 3 runs (124 atoms): 765 to 1,303 s each on 16 vCPUs (AMD EPYC, Intel Xeon)."]}